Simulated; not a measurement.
{"formula": "CoP2", "space_group": "P2_1/c", "property": "relaxed structure and ground state", "method": {"name": "r²SCAN+rVV10", "program": "dft", "in_general": "The crystal is relaxed with density functional theory in a plane-wave PAW code, using r²SCAN+rVV10, with spin. That is r²SCAN, a meta-GGA functional, with the nonlocal rVV10 term for dispersion forces. DFT starts from a learned potential's guess (PET-MAD or PET-OMat) where that lies near the starting structure, and from the starting structure too where the guess goes far. A few collinear magnetic orders are tried wherever a moment survives, and the relaxation keeps the starting symmetry unless such an order lowers it. All this is at 0 K, for perfectly ordered crystals, without zero-point energy, spin–orbit coupling or a Hubbard U.", "caveats": ["r²SCAN puts the magnetic metals Cr, Fe and Co too low in energy beside many of their compounds, so one that has been made can seem unstable, most of all where that element is among its competing phases. In our tests, the formation energies of CoSb, Co₂P, Zr₂Co, HfCo₂, FeGe, FeSi and Cr₃Si lay about 0.1 to 0.2 eV per atom above measured ones, but those of Pt's alloys with Cr or Fe (CrPt₃, FePt, FePt₃ and Fe₃Pt) lay about as far below."]}, "notes": ["r²SCAN puts the magnetic metals Cr, Fe and Co too low in energy beside many of their compounds, so one that has been made can seem unstable, most of all where that element is among its competing phases. In our tests, the formation energies of CoSb, Co₂P, Zr₂Co, HfCo₂, FeGe, FeSi and Cr₃Si lay about 0.1 to 0.2 eV per atom above measured ones, but those of Pt's alloys with Cr or Fe (CrPt₃, FePt, FePt₃ and Fe₃Pt) lay about as far below."], "values": {"volume_Å3_per_atom": 12.85, "density_g_per_cm3": 5.21, "formation_energy_eV_per_atom": -0.543, "cohesive_energy_eV_per_atom": 4.57, "band_gap_eV": 0.57, "least_direct_gap_eV": 0.58, "magnetic_order": "none"}, "structure": {"cell": {"a": 5.508, "b": 5.513, "c": 5.576, "beta": 114.43}, "sites": [["Co", "4e", 0.2279, 0.0017, 0.212], ["P", "4e", 0.1605, 0.1282, 0.8184], ["P", "4e", 0.3424, 0.6265, 0.1324]], "relaxed_in": "r²SCAN+rVV10", "starting_structure": "a measured one from the Crystallography Open Database", "before_relaxation": {"space_group": "P2_1/c", "cell": {"a": 5.551, "b": 5.549, "c": 5.614, "beta": 114.71}, "sites": [["Co", "4e", 0.2292, 0.0012, 0.2141], ["P", "4e", 0.1617, 0.1279, 0.818], ["P", "4e", 0.341, 0.6267, 0.1352]]}}, "measured": ["Measured at an unlisted temperature: a = 5.551 Å, b = 5.549 Å, c = 5.614 Å and β = 114.71° (Jeitschko et al., Journal of Solid State Chemistry 52, 320, 1984; COD 1536136). The relaxed volume is 1.9% smaller. In the measured cell, the relaxed fractional coordinates put every atom within 0.02 Å of its measured place."], "notes_on_the_results": {"notes": ["Relaxed CoP₂: space group P2_1/c, 12 atoms in the primitive cell, 12.85 Å³ per atom, 5.21 g/cm³", "Neighbours: Co has 6 P at 2.18 to 2.27 Å and 1 Co at 2.64 Å [CoP₆ octahedron, angles 80 to 106°]. P1 has 3 Co (1 at 2.18 and 2 at 2.20 Å) and 1 P at 2.22 Å. P2 has 1 P at 2.22 Å and 3 Co (1 at 2.26 and 2 at 2.27 Å).", "Formation energy: −0.543 eV per atom, from ferromagnetic fcc Co (space group Fm-3m, lower in r²SCAN+rVV10 than its usual form) and black P (space group Cmce; measured enthalpies start from red P or else from white P, which lies higher).", "Magnetism: no moments survive from a start with parallel spins.", "Band gap (r²SCAN+rVV10): 0.57 eV, indirect, from the zone-boundary point k = (0.5, 0, 0) to a point near k = (0.03, 0.02, 0.23). The least direct gap is 0.58 eV, at the zone-boundary point k = (0.5, 0, 0). Here k is in the reciprocal axes of the conventional cell."]}, "run_times": {"this_calculation": ["The learned potential PET-OMat, first guess at the structure, which DFT may not use (12 atoms): 7 s on 4 vCPUs (Intel Xeon).", "r²SCAN+rVV10 single point (12 atoms, 60 k-points, spin-polarised): 9 s on 4 vCPUs (AMD EPYC).", "r²SCAN+rVV10 single point, 2 runs (12 atoms): 5 s (256 k-points) and 15 s (252 k-points) on 16 vCPUs.", "r²SCAN+rVV10 relaxation (12 atoms, 128 k-points, 6 steps): 6 s on 16 vCPUs (AMD EPYC).", "r²SCAN+rVV10 single point with band energies, 2 runs (12 atoms, 150 k-points): 7 s (bands at 245 k-points) and 16 s (bands at 76 k-points) on 16 vCPUs.", "Together these used 14 vCPU-minutes."]}}